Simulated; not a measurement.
{"formula": "NiMnF6", "space_group": "R-3", "property": "core-level binding energy in X-ray photoemission", "of": {"line": "F 1s"}, "method": {"name": "HSE06 without the valence electrons' spin–orbit coupling, with a core electron taken out of one atom in a supercell of 64 atoms, and the valence electrons relaxed (ΔSCF)", "program": "dft", "known_error": "In our tests without moments, this calculation in HSE06 missed 25 measured lines of B to Ti by 0.45 eV on average, mostly on the low side."}, "notes": ["The spins were started in the crystal's ferromagnetic order, but without its U.", "Counted from the valence band's top, an energy tells as much of that top as of the atom's charge, and a spectrum that is counted from the Fermi level would lie higher.", "The energies are the calculation's own, with no measured line to set their scale. In the supercell, the DFT code's search for a lower state of the electrons was off. Satellites, vibrations and surfaces are left out.", "The remaining notes are on the crystal's structure and ground state.", "In our tests on five chlorides and bromides, the gap in r²SCAN with a U was up to 1.5 eV too narrow. We have tested no fluoride, whose gap may be several eV too narrow.", "r²SCAN+U can choose the wrong magnetic order, or give one to a crystal that really has none."], "structure": {"cell": {"a": 4.906, "c": 13.204}, "sites": [["Ni", "3a", 0, 0, 0], ["Mn", "3b", 0, 0, 0.5], ["F", "18f", 0.0184, 0.3796, 0.2461]], "relaxed_in": "r²SCAN+U (U = 2.4 eV on Ni and 1.7 eV on Mn)", "starting_structure": "a calculated one from the Materials Cloud three-dimensional crystals database, as copied in the data set Massive Atomic Diversity"}, "values": {"binding_energy_from_the_valence_band_top_eV": 680.35, "counted_from": "the valence band's top"}, "ground_state": {"method": "r²SCAN+U", "program": "dft", "energy_above_hull_meV_per_atom": 0, "magnetic_order": "ferromagnetic"}, "notes_on_the_results": {"notes": ["The same calculation in plain r²SCAN gives 682.62 eV. Part of that difference is the core's own, and alike in all of the element's crystals.", "The hole leaves the supercell charged. The DFT code adds 0.71 eV for its periodic images, with the electrons' permittivity of 3.2 to 3.3 that it gives in PBEsol+U."]}, "run_times": {"this_property": ["HSE06 single point (8 atoms, 72 k-points, spin-polarised): 9 s on 16 vCPUs (AMD EPYC).", "PBEsol+U DFPT permittivity and Born charges with their ground state (8 atoms, 6×6×6 k-mesh, spin-polarised): 40 s on 16 vCPUs (AMD EPYC).", "pydefect, image-charge correction: 1 s on 4 vCPUs (AMD EPYC).", "HSE06 ΔSCF core-level binding energy from a ground state and a core-hole run (64 atoms, 9 k-points, spin-polarised): 32 min on 32 vCPUs (Intel Xeon).", "r²SCAN+U single point (8 atoms, 72 k-points, spin-polarised): 4 s on 4 vCPUs (AMD EPYC).", "r²SCAN single point (8 atoms, 72 k-points, spin-polarised): 4 s on 4 vCPUs (AMD EPYC).", "r²SCAN ΔSCF core-level binding energy from a ground state and a core-hole run (64 atoms, 9 k-points, spin-polarised): 3.1 min on 16 vCPUs (AMD EPYC).", "Together these used 18 vCPU-hours."]}}